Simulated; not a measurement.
{"formula": "TiRuPtCu", "space_group": "Pmmm", "property": "relaxed structure and formation energy", "method": {"name": "r²SCAN", "program": "dft", "known_error": "On alloys and other crystals with few anions or none in our tests, it missed measured formation enthalpies by 0.05 eV per atom and volumes by 1.5% on average. Its competing phases and elements may have used any of our builds. Put on one zero, their energies agreed within 0.13 meV per atom in nine of ten, but about one magnetic run in fifty ended in another state."}, "notes": ["A learned potential took the relaxation's first steps, and DFT finished it. No distortion of lower symmetry was looked for, except any that an order of spins or orbitals brings, so the crystal may be unstable against one.", "The values with spin–orbit coupling rest on a further run, with no atom moved and the spins started along c. All the others leave it out.", "The hull is built from a list of measured and predicted phases of these elements, in the same method. Most of those were relaxed by a learned potential and then loosely by DFT, which in a few left the potential's cell as it was.", "In our tests the cohesive energies of 22 transition metals missed by 0.4 eV per atom on average, and a compound carries its elements' errors in proportion.", "The states at the Fermi level are averaged over about 0.1 eV.", "Our list of phases has no other structure of this formula, so none was compared.", "The magnetic orders were compared without spin–orbit coupling, which is strong on Ru, and can change which is lowest."], "caution": "Some of these results are doubtful; see the notes after them.", "structure": {"cell": {"a": 3.51, "b": 3.868, "c": 4.065}, "sites": [["Ti", "1a", 0, 0, 0], ["Ru", "1f", 0.5, 0.5, 0], ["Pt", "1d", 0.5, 0, 0.5], ["Cu", "1g", 0, 0.5, 0.5]], "relaxed_in": "r²SCAN", "before_relaxation": {"source": "a calculated one from the Alexandria database", "space_group": "Pmmm", "cell": {"a": 3.563, "b": 3.893, "c": 4.082}, "sites": [["Ti", "1a", 0, 0, 0], ["Ru", "1f", 0.5, 0.5, 0], ["Pt", "1d", 0.5, 0, 0.5], ["Cu", "1g", 0, 0.5, 0.5]]}}, "values": {"formation_energy_eV_per_atom": -0.527, "energy_above_hull_meV_per_atom": 94, "cohesive_energy_eV_per_atom": 5.67, "band_gap_eV": 0.0, "states_at_fermi_level_per_eV_per_atom": 0.69, "unenhanced_sommerfeld_coefficient_mJ_per_K2_per_mol_of_atoms": 1.63, "density_g_per_cm3": 12.26, "volume_Å3_per_atom": 13.8, "magnetic_order": "ferromagnetic", "kind_of_order_is_decided_in_this_method": true, "net_moment_μB_per_formula_unit": 0.48, "formation_energy_with_spin_orbit_eV_per_atom": -0.524, "band_gap_with_spin_orbit_eV": 0.0, "states_at_fermi_level_with_spin_orbit_per_eV_per_atom": 0.69, "dimensions_of_bonding": 3, "is_polar": false, "nearest_neighbours_Å": {"Pt–Cu": 2.61, "Ti–Ru": 2.61}, "neighbours": {"Ti": "4 Ru at 2.61 Å, 4 Pt at 2.69 Å and 4 Cu at 2.81 Å [cuboctahedron]", "Ru": "4 Ti at 2.61 Å, 4 Cu at 2.69 Å and 4 Pt at 2.81 Å [cuboctahedron]", "Pt": "4 Cu at 2.61 Å, 4 Ti at 2.69 Å and 4 Ru at 2.81 Å [cuboctahedron]", "Cu": "4 Pt at 2.61 Å, 4 Ru at 2.69 Å and 4 Ti at 2.81 Å [cuboctahedron]"}, "shortest_distances_of_other_pairs_Å": {"Ti–Ti": 3.51, "Ru–Ru": 3.51, "Pt–Pt": 3.51, "Cu–Cu": 3.51}, "lowest_mixture_of_other_formulas": [{"formula": "TiPt2Cu", "space_group": "I4/mmm", "share_of_atoms": 0.5, "formation_energy_eV_per_atom": -0.822, "structure_is_from": "Alexandria"}, {"formula": "TiRu", "space_group": "Pm-3m", "share_of_atoms": 0.25, "formation_energy_eV_per_atom": -0.839, "structure_is_from": "the Materials Project"}, {"formula": "Cu", "share_of_atoms": 0.125}, {"formula": "Ru", "share_of_atoms": 0.125}], "energy_above_that_mixture_meV_per_atom": 94}, "notes_on_the_results": {"notes": ["The formation energy is relative to ω-Ti (lower in r²SCAN than its usual form), hcp Ru, fcc Pt and fcc Cu.", "DFT often gives a metal weak moments that the real one lacks, so this one's may not be real."]}, "run_times": {"relaxation_and_ground_state": ["The learned potential PET-MAD, first guess at the structure, which DFT may not use (4 atoms): 15 s on 4 vCPUs (AMD EPYC).", "r²SCAN single point, 12 runs: from 6 s (4 atoms, 560 k-points, light settings) to 25 s (8 atoms, 320 k-points, spin-polarised, light settings) on 4 vCPUs (Intel Xeon), summing to 2.6 min.", "r²SCAN single point (16 atoms, 256 k-points, spin-polarised, light settings): 20 s on 16 vCPUs (AMD EPYC).", "r²SCAN relaxation, 3 runs (4 atoms): from 14 s (672 k-points, spin-polarised, 7 steps) to 30 s (3,744 k-points, spin-polarised, 5 steps) on 16 vCPUs (Intel Xeon), summing to 60 s.", "r²SCAN single point, 5 runs (8 atoms, spin-polarised, light settings): from 26 s (280 k-points) to 59 s (320 k-points) on 4 vCPUs (Intel Xeon), summing to 3.5 min.", "r²SCAN single point (16 atoms, 147 k-points, spin-polarised, light settings): 21 s on 16 vCPUs (Intel Xeon).", "r²SCAN single point with band energies (4 atoms, 3,744 k-points, bands at 608 k-points, spin-polarised): 11 s on 16 vCPUs (AMD EPYC).", "r²SCAN single point with density of states (4 atoms, 2,662 k-points, spin-polarised): 25 s on 16 vCPUs (Intel Xeon).", "r²SCAN+SOC single point with density of states (4 atoms, 2,662 k-points): 27 s on 16 vCPUs (AMD EPYC).", "Together these used 69 vCPU-minutes."]}}